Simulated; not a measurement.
{"formula": "Sr3GeO5", "space_group": "P4/ncc", "property": "electronic permittivity and Born charges", "method": {"name": "HSE06 perturbation theory, with the ions held, on the structure from r²SCAN", "program": "dft", "known_error": "In our tests of HSE06 on 19 crystals without moments, the electronic permittivity was typically 2% from the measured one, and at worst 35% too low."}, "notes": ["Those differ slightly, which adds to the error of any difference between the runs, and can by itself fail a check.", "The indices and the reflectance, at normal incidence, hold well below the gap and above the vibrations, and the polarisability is by Clausius and Mossotti's relation. A single permittivity is a mean over directions, and the single index and the reflectance follow from the mean electronic permittivity. The principal indices are listed lowest first, and the birefringence is their spread.", "Tensors have x along a and y in the plane of a and b, and a Born tensor is that of the atom at its site's listed position, with a row for each direction of the field. An element's sites are numbered in the structure's order.", "The structure's stability wasn't tested in HSE06.", "The remaining notes are on the crystal's structure and ground state.", "The gap in r²SCAN is typically 20 to 30% too narrow, by our tests."], "caution": "Some of these results are doubtful; see the notes after them.", "values": {"electronic_permittivity": 3.18, "refractive_index": 1.78, "principal_refractive_indices": [1.777, 1.777, 1.798], "birefringence": 0.021, "reflectance_below_the_gap": 0.079, "electronic_polarisability_Å3_per_formula_unit": 14.0, "electronic_permittivity_tensor": [[3.16, 0, 0], [0, 3.16, 0], [0, 0, 3.23]], "born_charges_e": [{"site": "Sr1", "mean": 2.43, "tensor": [[2.41, 0.04, 0], [-0.04, 2.41, 0], [0, 0, 2.48]]}, {"site": "Sr2", "mean": 2.49, "tensor": [[2.5, 0.03, -0.04], [0.03, 2.5, -0.04], [-0.11, -0.11, 2.48]]}, {"site": "Ge", "mean": 2.96, "tensor": [[2.84, -0.03, 0], [0.03, 2.84, 0], [0, 0, 3.21]]}, {"site": "O1", "mean": -2.34, "tensor": [[-2.35, -0.14, 0], [0.14, -2.35, 0], [0, 0, -2.33]]}, {"site": "O2", "mean": -2.01, "tensor": [[-2.14, -0.17, -0.37], [-0.18, -1.81, -0.23], [-0.34, -0.25, -2.08]]}]}, "structure": {"origin_choice": 2, "cell": {"a": 7.074, "c": 11.116}, "sites": [["Sr", "4c", 0.25, 0.25, 0.0114], ["Sr", "8f", 0.0558, 0.9442, 0.25], ["Ge", "4b", 0.75, 0.25, 0], ["O", "4c", 0.25, 0.25, 0.2921], ["O", "16g", 0.0755, 0.663, 0.4023]], "relaxed_in": "r²SCAN", "starting_structure": "a calculated one from the Alexandria database"}, "ground_state": {"method": "r²SCAN", "program": "dft", "energy_above_hull_meV_per_atom": 6, "magnetic_order": "none"}, "notes_on_the_results": {"notes": ["The field's k-mesh was a little too coarse. So HSE06's response is corrected by two thirds of the change that r²SCAN shows from that mesh to a converged one, since HSE06's electronic permittivity changed by about that share in our tests. Uncorrected, the mean electronic permittivity is 3.16."]}, "run_times": {"this_property": ["HSE06 single point (36 atoms, 4 k-points): 13 s on 16 vCPUs (AMD EPYC).", "HSE06 DFPT permittivity and Born charges with their ground state (36 atoms, 4 k-points): 14 min on 16 vCPUs (AMD EPYC).", "r²SCAN DFPT permittivity and Born charges with their ground state (36 atoms, 4 k-points): 65 s on 16 vCPUs (AMD EPYC).", "r²SCAN DFPT permittivity and Born charges with their ground state (36 atoms, 16 k-points, further k-points of its own for the field's response): 30 s on 16 vCPUs (AMD EPYC).", "Together these used 4.2 vCPU-hours."]}}